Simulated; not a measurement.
{"formula": "CuBSe2", "space_group": "Pna2_1", "property": "spontaneous polarisation and its reversal", "method": {"name": "r²SCAN, with a search for a non-polar structure from which the Berry phase could be followed, at 0 K", "program": "The DFT code, with our own scripts for that search", "known_error": "In our tests on eight crystals a second program repeated the reference's energy within about 4 meV per atom, but those references all had sound paths to their crystals, and lay less than 200 meV per atom above them."}, "notes": ["The reference was relaxed with its symmetry held, and is given with its own axes, origin and order of sites.", "Of six far references that were found, DFT was given only the two that a learned potential, PET-OMat, chose after relaxing each itself. No value here is the potential's.", "References were sought only in the crystal's primitive cell. An antipolar order that needs a larger cell wasn't tried, and could lie far lower, even below the crystal.", "The remaining notes are on the crystal's structure and ground state.", "r²SCAN puts Cu's and Ag's filled d levels too high, so such a compound's gap is typically 0.6 to 1.1 eV too narrow, and can close."], "caution": "Some of these results are doubtful; see the notes after them.", "values": {"spontaneous_polarisation_μC_per_cm2": null, "switching_barrier_upper_bound_meV_per_atom": null, "polar_well_depth_upper_bound_meV_per_atom": null, "ideal_switching_field_upper_bound_MV_per_cm": null, "reference_energy_above_the_crystal_meV_per_atom": 180, "reference_structure": {"space_group": "Pnma", "cell": {"a": 6.22, "b": 7.69, "c": 7.46}, "sites": [["Cu", "4c", 0.0712, 0.25, 0.1222], ["B", "4c", 0.0539, 0.25, 0.6403], ["Se", "4c", 0.378, 0.25, 0.6402], ["Se", "4c", 0.4332, 0.25, 0.0925]]}}, "structure": {"cell": {"a": 6.137, "b": 7.381, "c": 5.986}, "sites": [["Cu", "4a", 0.0876, 0.1257, 0], ["B", "4a", 0.0647, 0.6266, 0.0084], ["Se", "4a", 0.0577, 0.6044, 0.6558], ["Se", "4a", 0.1072, 0.144, 0.607]], "relaxed_in": "r²SCAN", "starting_structure": "a calculated one from the Alexandria database"}, "ground_state": {"method": "r²SCAN", "program": "dft", "energy_above_hull_meV_per_atom": 44, "magnetic_order": "none"}, "notes_on_the_results": {"notes": ["Those differ slightly, which adds to the error of any difference between the runs, and can by itself fail a check.", "No firm polarisation or barrier is given. The reference is a non-polar structure halfway to the reversed crystal, but on the way to it the gap closes, or falls under 0.15 eV, in r²SCAN (whose gaps are usually too narrow). Followed across the little gap that is left, its path gives a polarisation of 70.1 μC/cm² along −c and a barrier of at most 189 meV per atom, which are too unsure to be given as values. Each atom is taken straight to a nearby place of its kind in the reversed copy, so routes on which a group turns far, and most on which layers slide, aren't tried.", "With no firm path to it, a reference this high says little of how firmly the crystal is polar, and no depth is given for the polar well.", "The search went on to far references, which take a large shear, or a shift of over 1.2 Å for some atom or 0.56 Å as a root mean square. Their paths' values are printed only for comparison, since a real crystal may well not switch by so long a route.", "A far one, in space group P2/c, lies 207 meV per atom above the crystal. Its unrelaxed path's barrier is 832 meV per atom, and it carries 71.4 μC/cm².", "A far one, in space group C222_1, lies 429 meV per atom above the crystal. It gives no polarisation, since it has no gap, or one under 0.15 eV, in r²SCAN (whose gaps are usually too narrow)."]}, "run_times": {"this_property": ["r²SCAN relaxation, 2 runs (16 atoms): 54 s (36 k-points, 12 steps) and 76 s (32 k-points, 17 steps) on 4 vCPUs (AMD EPYC).", "r²SCAN relaxation, 5 runs (16 atoms): from 8 s (36 k-points, 4 steps) to 24 s (36 k-points, 16 steps) on 16 vCPUs (AMD EPYC), summing to 72 s.", "r²SCAN single point with band energies, 5 runs (16 atoms): from 11 s (30 k-points, bands at 43 k-points) to 79 s (90 k-points, bands at 443 k-points) on 16 vCPUs (AMD EPYC), summing to 2.4 min.", "r²SCAN single point with band energies, 6 runs (16 atoms): from 15 s (30 k-points, bands at 17 k-points) to 37 s (90 k-points, bands at 25 k-points) on 4 vCPUs (AMD EPYC), summing to 2.4 min.", "r²SCAN single point with Berry-phase polarisation, 22 runs (16 atoms, 100 k-points): 27 to 46 s each on 4 vCPUs (AMD EPYC), summing to 14 min.", "r²SCAN single point with Berry-phase polarisation (16 atoms, 100 k-points): 1.8 min on 4 vCPUs (AMD EPYC).", "The learned potential PET-OMat, screening of polarisation-switching paths (16 atoms, 6 paths): 32 s on 4 vCPUs (Intel Xeon).", "r²SCAN single point (16 atoms, 128 k-points): 37 s on 4 vCPUs (AMD EPYC).", "r²SCAN single point (16 atoms, 120 k-points): 12 s on 16 vCPUs (AMD EPYC).", "Together these used 2.4 vCPU-hours."]}}